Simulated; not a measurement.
{"formula": "Al2SbAs", "space_group": "P-4m2", "property": "point defect", "of": {"defect": "As on Sb's site"}, "method": {"name": "HSE06 supercell at one k-point, with the atoms relaxed from where r²SCAN+rVV10 left them after a search in PBEsol, and corrected for its size, with r²SCAN+rVV10's changes of energy in a larger supercell of 96 atoms", "program": "VASP 6.6.1, with our DFT code for the band gap and the permittivities, and pydefect 0.10.1 for the correction", "known_error": "This sort of defect wasn't checked systematically, but donors' levels deeper than 0.1 eV were 0.3 eV from measured ones on average, and anion vacancies' 0.5 eV; those tests had no larger supercell and no relaxation in the hybrid."}, "notes": ["Charges from +2 to −2 were calculated, in a supercell of 48 atoms whose images lie 11.1 Å apart. There, at one mean-value k-point, away from Γ, VASP relaxed 14 defect structures with PBEsol, and then, with r²SCAN+rVV10, the best at each charge that the defect held. A relaxation stops, often at its first step in the second functional, once it is predicted to gain under 4 meV more in the first or 8 meV in the second, and that gain is counted. One that runs out of steps may have up to 50 meV left. The size correction (after Kumagai and Oba) uses a static permittivity of 11.0 to 11.2 by axis.", "An electron that might trap itself beside it wasn't sought. Only the nearest neighbours are listed, so longer bonds may be left out.", "The remaining notes are on the crystal's structure and ground state.", "Without spin–orbit coupling, a narrow gap in r²SCAN+rVV10 of a compound of Sb, Te, Hg or Tl can be too wide as well as too narrow.", "With spin–orbit coupling a gap in r²SCAN+rVV10 is usually too narrow, so it needn't be nearer the real one than the gap without."], "structure": {"cell": {"a": 4.177, "c": 5.92}, "sites": [["Al", "2g", 0, 0.5, 0.2692], ["Sb", "1a", 0, 0, 0], ["As", "1c", 0.5, 0.5, 0.5]], "relaxed_in": "r²SCAN+rVV10", "starting_structure": "an ordered model of a disordered alloy, made by putting other elements into a structure from the Materials Project or the Crystallography Open Database and relaxing it with the learned potential PET-OMat"}, "values": {"host_band_gap_eV": 1.38, "stable_charges": [0], "transition_levels": []}, "ground_state": {"method": "r²SCAN+rVV10", "program": "our DFT code", "energy_above_hull_meV_per_atom": 37, "magnetic_order": "none"}, "repeats": [{"of": "the study of a defect in HSE06", "report": ["Our DFT code repeated one HSE06 run for each charge that counts, on the structure that was picked from VASP's runs, with its own PAW files. Counting from the valence-band top, it has no level in the gap. VASP's values are in brackets. The relaxations, the gap, the step from the supercell's k-point to the true valence-band top and the permittivity weren't repeated. Our DFT code's orbitals weren't examined, so VASP's runs decide which states count. The larger supercell wasn't repeated, so our DFT code's energies are the first one's, with the changes that VASP found in the larger.", "VASP finds no donor level, and the states that our DFT code repeated give none. VASP finds no acceptor level, and the states that our DFT code repeated give none."], "run_times": {"this_calculation": ["Our DFT code, HSE06 single point, 2 runs (48 atoms, 1 k-point): 39 to 41 s each on 16 vCPUs (AMD EPYC).", "Our DFT code, r²SCAN+rVV10 single point with band energies (4 atoms, 245 k-points, bands at 26 k-points): 8 s on 4 vCPUs (AMD EPYC).", "Together these used 22 vCPU-minutes."]}}], "notes_on_the_results": {"notes": ["VASP then relaxed the perfect cell and one of the defect's structures in HSE06, on the same lattice but without dispersion forces. The perfect cell's atoms moved by up to 0.01 Å, which gained 0.01 eV, and the defect's structures were given the same moves beforehand. The valence-band top is the perfect cell's highest level, moved by r²SCAN's step from its k-point to the true top. The gap of 1.38 eV is HSE06's by our DFT code on r²SCAN's structure, plus the 0.05 eV by which relaxing widened it at the cell's k-point. These values leave out spin–orbit coupling, which narrows the ground state's gap by 0.17 eV.", "With r²SCAN+rVV10, VASP also relaxed the states that are stable or nearly so in a larger supercell, of 96 atoms whose images lie 14.5 Å apart, and corrected them likewise. That changed their energies by 0.00 eV at 0. HSE06 wasn't run in that cell, and its energies at those charges are given the same changes.", "The defect is neutral at every Fermi level, with no level found in the gap. No positive state was found to be stable in the gap. No negative state was found to be stable in the gap.", "Counting from the valence-band top, the study from r²SCAN+rVV10's energies, in HSE06's gap of 1.33 eV on r²SCAN's structure, has no level in the gap.", "At a charge of 0, it has 4 Al at 2.49 Å, where Sb had 4 Al at 2.62 Å.", "The defect's own relaxation in HSE06 gained 0.01 eV at 0."]}, "run_times": {"this_property": ["Our DFT code, r²SCAN single point, 2 runs (4 atoms): 5 s (96 k-points) and 9 s (392 k-points) on 4 vCPUs (AMD EPYC).", "Our DFT code, r²SCAN single point with band energies, 3 runs (4 atoms): from 5 s (96 k-points, bands at 78 k-points) to 5 s (245 k-points, bands at 4 k-points) on 4 vCPUs (AMD EPYC), summing to 15 s.", "Our DFT code, HSE06 single point with band energies (4 atoms, 245 k-points, bands at 4 k-points): 29 s on 16 vCPUs (AMD EPYC).", "Our DFT code, r²SCAN DFPT Γ-point phonons, permittivity and Born charges with their ground state (4 atoms, 216 k-points, 1,000-point k-mesh for the density and further k-points of its own for the field's response): 54 s on 4 vCPUs (AMD EPYC).", "pydefect, finite-size charge corrections, 14 runs: 2 to 3 s each on 4 vCPUs, summing to 33 s.", "Its runs, timed or not, include those on the perfect crystal, and the semilocal search for the defect's structures."]}}